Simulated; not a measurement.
{"formula": "NaAgNpSe3", "space_group": "Cmcm", "property": "refractive index and optical absorption", "method": {"name": "r²SCAN+rVV10 by independent particles, moved to HSE06's gap, without excitons, local fields, phonons or spin–orbit coupling", "program": "dft", "known_error": "We have no test on magnets, and in our tests on 54 other crystals with direct gaps over 1.2 eV, it missed the refractive index measured below the gap by 3% on average."}, "notes": ["In a magnet one shift for all transitions is crude, and those within an ion's own shell, which colour many such crystals, are missing. With Np, spin–orbit coupling could lower the edge by anything from almost nothing to about 1.2 eV, and no value from this spectrum is corrected for that. If p, d or f levels of Np form a band edge, spin–orbit coupling mixes them, which can brighten a weak or forbidden transition, though not one that parity forbids, and can shrink the spread between polarisations. r²SCAN+rVV10 misplaces the f levels of Np, so the transitions from or to them are unreliable.", "Spin–orbit coupling, which is left out, splits a partly filled f shell, and may change the gap and this spectrum markedly.", "The onsets share the error of HSE06's gap. We have no test on such magnets, and in our tests on four magnetic dioxides of actinides HSE06 missed the measured gap by 0.3 eV on average.", "The remaining notes are on the crystal's structure and ground state.", "A partly filled 5f shell has several states in r²SCAN, and a calculation can end in one that is up to 0.1 eV per atom above the lowest, with another gap and another ranking of the magnetic orders.", "The ground state's moments on neptunium are the spins alone, without the orbital moments that spin–orbit coupling brings. The real moments on neptunium, and their order, may be quite different, or they may vanish.", "r²SCAN puts the filled 5f levels of neptunium too high and the empty ones too low, so the real gap may be much wider than r²SCAN's.", "r²SCAN+rVV10 can choose the wrong magnetic order, or give one to a crystal that really has none."], "caution": "Some of these results are doubtful; see the notes after them.", "structure": {"cell": {"a": 4.151, "b": 13.431, "c": 10.751}, "sites": [["Na", "4c", 0, 0.2484, 0.25], ["Ag", "4c", 0, 0.5347, 0.25], ["Np", "4a", 0, 0, 0], ["Se", "4c", 0, 0.9146, 0.25], ["Se", "8f", 0, 0.3603, 0.5507]], "relaxed_in": "r²SCAN+rVV10", "starting_structure": "a calculated one from the Open Quantum Materials Database"}, "values": {"refractive_index_at_long_wavelengths": 2.67, "electronic_permittivity": 7.13, "refractive_index_at_589_nm": 3.27, "refractive_index_at_589_nm_by_polarisation": {"along a": 3.33, "along b": 2.93, "along c": 3.52}, "birefringence_at_long_wavelengths": 0.235, "birefringence_at_589_nm": 0.589, "abbe_number": null, "onset_of_direct_absorption_at_1_per_μm_eV": 1.97, "onset_above_band_gap_eV": 0.25, "onset_of_direct_absorption_at_10_per_μm_eV": 2.22, "direct_absorption_at_589_nm_per_μm": 3.0, "efficiency_of_an_ideal_solar_cell_0.5_μm_thick_by_direct_absorption_percent": 19.9}, "ground_state": {"method": "r²SCAN+rVV10", "program": "dft", "energy_above_hull_meV_per_atom": 18, "magnetic_order": "antiferromagnetic"}, "notes_on_the_results": {"notes": ["Every transition is moved up by 0.86 eV, which makes the least direct gap 1.88 eV, as in HSE06. The band gap in HSE06 is 1.72 eV, and without phonons nothing is absorbed between the two.", "The transition across r²SCAN+rVV10's least direct gap is forbidden or nearly so: its Kane energy 2|p|²/m is under 0.01 eV. The first transition at that point whose mean Kane energy is 1 eV or more lies 1.78 eV higher.", "Some polarisation reaches 1 per μm at 1.95 eV, and at 2.06 eV all of them do, a spread of 0.11 eV. By axis, it is first reached at 1.99 eV along a, 2.06 eV along b and 1.95 eV along c.", "Up to 9 eV, the mean ε₂, smoothed by 0.1 eV, has peaks of 8.3 at 4.6 eV and 7.2 at 6.0 eV.", "Light of 589 nm lies above the direct gap, so the index there is the real part of a complex one, which we haven't tested and which can change fast with the wavelength. The mean index doesn't rise from 656 nm to 486, where it is 3.05 and 2.95, so it has no Abbe number.", "Sunlight (AM1.5G) offers 21.9 mA/cm² above the band gap of 1.72 eV, of which a film 500 nm thick on a mirror, with no reflection at its front, absorbs 15.3 by direct transitions. With only the radiative loss of a perfect absorber with that gap, a film's efficiency would be 19.9%.", "The order of its spins splits polarisations that the given structure makes alike, so the spread of the onsets is unsure, and the birefringence may owe something to that order."]}, "run_times": {"this_property": ["HSE06 single point with band energies, 2 runs (24 atoms, 12 k-points, bands at 9 k-points, spin-polarised): 15 to 42 min each on 32 vCPUs (Intel Xeon).", "PBEsol+U single point, 2 runs (24 atoms, 4 k-points, spin-polarised): 32 s to 9.0 min each on 4 vCPUs (Intel Xeon).", "PBEsol+U search for the lowest filling of the orbitals (24 atoms, 4 k-points, spin-polarised, light settings): 7.4 min on 4 vCPUs (Intel Xeon).", "HSE06 single point with band energies, with its SCF unconverged (24 atoms, 12 k-points, bands at 9 k-points, spin-polarised): 5.2 min on 32 vCPUs (Intel Xeon).", "r²SCAN+rVV10 single point with independent-particle optics (24 atoms, 72 k-points, 157 empty bands, k·p interpolation between the k-points, spin-polarised): 39 min on 32 vCPUs (Intel Xeon).", "r²SCAN+rVV10 single point with independent-particle optics (24 atoms, 72 k-points, 1 k-point for the optics, 84 empty bands, spin-polarised): 5.0 min on 16 vCPUs (AMD EPYC).", "Together these used 57 vCPU-hours."]}}